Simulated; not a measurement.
{"material": "amorphous Al₂Be₂O₅ on 4H-SiC", "family": "amorphous insulators on GaN and silicon carbide", "design": {"channel": "4H-SiC", "host": "Al", "guest": "Be", "share": 0.5, "nitrogen": 0}, "what": "one cell of amorphous Al₂Be₂O₅", "formula": "Al30Be30O75", "method": "Quenched from the melt with the learned potential PET-MAD, which also gave the vibrations, and relaxed with its cell in r²SCAN (our DFT code). The gap with vibrations is from one snapshot, so its difference from the gap at rest is noisy. A gap is at Γ. It passes over one filled level for every 20 anions, and up to as many empty ones that are spread over fewer than ten atoms. The optical permittivity is from r²SCAN in VASP.", "check_against_measurements": {"summary": "Barriers for holes were compared with 18 photoemission values from three groups, mostly of simple oxides on GaN. A change of insulator within one group's values was 0.63 eV off, against 1.03 eV for predicting no change, but among the metal oxides alone it was hardly better than predicting no change. Barriers for electrons failed the same check (1.6 eV off, no better than no change), and oxynitrides, the interface's own dipole and the other properties are unchecked.", "properties": {"barrier for holes": {"bar": "missed, with an error in a change of 0.63 eV, where 0.5 was allowed and predicting no change gives 1.03", "least_change_taken_as_resolved": "0.65 eV"}}, "failed": {"barrier for electrons": "an error in a change of 1.63 eV, against a bar of 0.50 and 1.60 for predicting no change"}}, "known_limit": "Against 12 measured cases on GaN and SiC, ten of this method's conduction edges were within about 0.8 eV, as often high as low. MgO's was about 3 eV too low, and that of an oxide of Al and Ti 1.5 eV too high. So a change in the barrier for electrons between insulators was no better than predicting none.", "caveats": ["By our own rule, a cell is partly crystallised if its cations' strongest Bragg peak is over half a perfect crystal's. Glassy ones have 0.15 to 0.4 of it, and some lie between.", "The hybrid's gaps of these glasses can miss those of real films by about 2 eV either way. Silica's is 9.9 eV against a measured 8.9 (Afanas'ev and Stesmans, 2000), and MgO's barriers on GaN are 2.3 eV for holes and 0.1 for electrons, against a measured 1.2 and 2.8 (Supardan and colleagues, 2019)."], "quench_ps": 14.4, "partly_crystallised": false, "density_g_cm3": 2.592, "optical_permittivity_zz": 2.573, "gap_ev": {"r2scan": 4.758, "hse06": 5.853, "dielectric_dependent_pbe0": 7.975, "dielectric_dependent_pbe0_with_vibrations": 7.62}, "cations": {"Al": {"anions_around": 4.3, "median_bond_angstrom": 1.782}, "Be": {"anions_around": 3.567, "median_bond_angstrom": 1.606}}, "largest_force_left_ev_angstrom": 0.024, "structure_from_learned_potential": {"lattice_angstrom": [[11.362, 0.0, 0.0], [0.0, 11.362, 0.0], [0.0, 0.0, 11.362]], "sites_fractional": [["Al", 0.3909, 0.1495, 0.3148], ["O", 0.875, 0.9654, 0.7326], ["O", 0.9105, 0.5272, 0.6222], ["Al", 0.1863, 0.4382, 0.586], ["O", 0.1085, 0.2143, 0.3847], ["O", 0.5244, 0.0704, 0.3506], ["O", 0.9912, 0.0935, 0.5633], ["O", 0.7679, 0.1405, 0.6102], ["Al", 0.643, 0.4172, 0.7117], ["Al", 0.3189, 0.0761, 0.7085], ["O", 0.693, 0.8334, 0.1142], ["O", 0.1004, 0.845, 0.195], ["O", 0.1358, 0.5702, 0.6482], ["O", 0.6981, 0.567, 0.7244], ["Al", 0.615, 0.7421, 0.2162], ["O", 0.718, 0.6289, 0.2352], ["O", 0.3932, 0.1885, 0.6441], ["Al", 0.5857, 0.5293, 0.4714], ["Be", 0.4342, 0.5211, 0.6189], ["O", 0.4886, 0.6737, 0.1638], ["O", 0.5171, 0.3969, 0.8116], ["O", 0.1969, 0.4344, 0.04], ["Al", 0.5335, 0.9364, 0.4225], ["Al", 0.0841, 0.9736, 0.5513], ["Be", 0.3997, 0.2949, 0.5622], ["Al", 0.3847, 0.7452, 0.7872], ["Al", 0.2057, 0.764, 0.9412], ["Al", 0.2087, 0.5688, 0.3472], ["O", 0.337, 0.42, 0.6006], ["Be", 0.84, 0.0886, 0.2031], ["Al", 0.6479, 0.1373, 0.2861], ["O", 0.0722, 0.2814, 0.1568], ["Al", 0.0629, 0.7108, 0.2576], ["O", 0.8105, 0.744, 0.631], ["Be", 0.1269, 0.7846, 0.4867], ["O", 0.2529, 0.7601, 0.5676], ["Be", 0.1988, 0.3102, 0.3609], ["O", 0.2435, 0.1031, 0.841], ["O", 0.2202, 0.9979, 0.6142], ["Al", 0.8904, 0.8083, 0.7481], ["Be", 0.8946, 0.0877, 0.6641], ["O", 0.186, 0.4352, 0.4229], ["Be", 0.5311, 0.9142, 0.7307], ["Al", 0.852, 0.5559, 0.1619], ["Be", 0.1953, 0.6867, 0.6731], ["Be", 0.8322, 0.2991, 0.3248], ["Be", 0.8894, 0.7991, 0.5356], ["O", 0.6382, 0.9937, 0.7385], ["O", 0.0939, 0.0632, 0.2004], ["O", 0.8982, 0.3193, 0.4646], ["O", 0.0855, 0.2683, 0.8829], ["Be", 0.2439, 0.237, 0.8867], ["Al", 0.4335, 0.3642, 0.2908], ["O", 0.788, 0.0837, 0.9072], ["O", 0.089, 0.3187, 0.6256], ["O", 0.3698, 0.7548, 0.947], ["O", 0.0322, 0.0619, 0.9594], ["Be", 0.0095, 0.5624, 0.7183], ["O", 0.3125, 0.0232, 0.2891], ["O", 0.3957, 0.9333, 0.715], ["O", 0.9192, 0.2101, 0.7518], ["Al", 0.9328, 0.3367, 0.125], ["Be", 0.7726, 0.927, 0.174], ["O", 0.5496, 0.4336, 0.5874], ["O", 0.1138, 0.6818, 0.4028], ["O", 0.2255, 0.7529, 0.786], ["O", 0.8883, 0.9721, 0.1282], ["Be", 0.8652, 0.4183, 0.5611], ["O", 0.662, 0.9558, 0.5077], ["Be", 0.3175, 0.8984, 0.5937], ["Al", 0.1755, 0.9626, 0.2826], ["Be", 0.046, 0.181, 0.2542], ["O", 0.6034, 0.8216, 0.3439], ["Be", 0.3213, 0.4808, 0.0728], ["Be", 0.7621, 0.2491, 0.5104], ["O", 0.8361, 0.4089, 0.2261], ["O", 0.3233, 0.236, 0.0203], ["Al", 0.6539, 0.6972, 0.7915], ["O", 0.8481, 0.6453, 0.0235], ["O", 0.4089, 0.2734, 0.4217], ["O", 0.3938, 0.5911, 0.7429], ["O", 0.7148, 0.1393, 0.1458], ["O", 0.7361, 0.5776, 0.4772], ["O", 0.6114, 0.6701, 0.9458], ["O", 0.6974, 0.2906, 0.8084], ["O", 0.8595, 0.267, 0.0072], ["Be", 0.7829, 0.2471, 0.7122], ["O", 0.9261, 0.6427, 0.27], ["Al", 0.4711, 0.6567, 0.0118], ["Al", 0.3817, 0.4633, 0.8319], ["Al", 0.3797, 0.7251, 0.4748], ["Be", 0.7344, 0.9033, 0.3978], ["O", 0.9761, 0.4878, 0.0726], ["Al", 0.9786, 0.5954, 0.9344], ["O", 0.2809, 0.2782, 0.2566], ["O", 0.261, 0.3697, 0.833], ["O", 0.9696, 0.687, 0.8028], ["Al", 0.9375, 0.1706, 0.9086], ["Be", 0.4354, 0.5792, 0.2607], ["O", 0.5338, 0.7794, 0.7487], ["Al", 0.7188, 0.1868, 0.0], ["O", 0.0313, 0.4805, 0.8364], ["O", 0.8346, 0.8067, 0.4127], ["O", 0.5649, 0.2253, 0.9814], ["Al", 0.2162, 0.2935, 0.1159], ["O", 0.1302, 0.9105, 0.4195], ["O", 0.5232, 0.4882, 0.3365], ["O", 0.4021, 0.5235, 0.9773], ["Al", 0.7398, 0.7481, 0.9947], ["Be", 0.1554, 0.0252, 0.9127], ["O", 0.4891, 0.2369, 0.2048], ["O", 0.1138, 0.6519, 0.9974], ["Al", 0.0412, 0.9646, 0.0889], ["O", 0.7628, 0.805, 0.8521], ["O", 0.9052, 0.1964, 0.2561], ["Be", 0.4566, 0.2282, 0.0662], ["O", 0.7497, 0.9977, 0.2937], ["O", 0.3432, 0.6464, 0.3486], ["Be", 0.1125, 0.5373, 0.0886], ["Be", 0.7932, 0.6046, 0.6183], ["Be", 0.0368, 0.2892, 0.7532], ["Al", 0.0227, 0.2357, 0.5074], ["Be", 0.7578, 0.9915, 0.8124], ["O", 0.7579, 0.3525, 0.6149], ["Be", 0.5761, 0.2919, 0.8663], ["O", 0.4106, 0.8764, 0.4877], ["Al", 0.8017, 0.663, 0.3639], ["O", 0.712, 0.243, 0.381], ["O", 0.0152, 0.833, 0.5841], ["O", 0.3636, 0.4751, 0.1992], ["O", 0.1602, 0.9047, 0.9802], ["O", 0.4813, 0.63, 0.5344], ["Be", 0.6841, 0.031, 0.6154], ["O", 0.147, 0.5874, 0.2091], ["Be", 0.1354, 0.4024, 0.8918]]}, "structure_after_r2scan": {"lattice_angstrom": [[11.516, -0.113, 0.097], [-0.113, 11.087, -0.087], [0.097, -0.087, 11.444]], "sites_fractional": [["Al", 0.3958, 0.1436, 0.3098], ["O", 0.8778, 0.9676, 0.7365], ["O", 0.9078, 0.5334, 0.6174], ["Al", 0.1862, 0.4416, 0.5834], ["O", 0.1054, 0.2099, 0.3882], ["O", 0.5277, 0.0645, 0.3439], ["O", 0.9949, 0.095, 0.5702], ["O", 0.7753, 0.1402, 0.6119], ["Al", 0.6381, 0.4153, 0.7075], ["Al", 0.3207, 0.0779, 0.7095], ["O", 0.6947, 0.8302, 0.1159], ["O", 0.0969, 0.845, 0.1952], ["O", 0.133, 0.5744, 0.6476], ["O", 0.695, 0.5687, 0.7218], ["Al", 0.6163, 0.7364, 0.2165], ["O", 0.7182, 0.6239, 0.2332], ["O", 0.3985, 0.1903, 0.645], ["Al", 0.5805, 0.5295, 0.4694], ["Be", 0.4309, 0.5216, 0.6189], ["O", 0.4886, 0.6745, 0.1623], ["O", 0.5151, 0.3932, 0.8111], ["O", 0.1957, 0.4332, 0.0383], ["Al", 0.5379, 0.933, 0.4228], ["Al", 0.0892, 0.9773, 0.5519], ["Be", 0.4005, 0.2949, 0.5592], ["Al", 0.3853, 0.7499, 0.7863], ["Al", 0.2069, 0.7629, 0.9393], ["Al", 0.2078, 0.5676, 0.3393], ["O", 0.3335, 0.4205, 0.5964], ["Be", 0.8432, 0.0871, 0.2008], ["Al", 0.6569, 0.1295, 0.292], ["O", 0.0745, 0.2901, 0.167], ["Al", 0.0598, 0.7098, 0.2598], ["O", 0.8122, 0.7482, 0.6321], ["Be", 0.1269, 0.7846, 0.4839], ["O", 0.2516, 0.7623, 0.5644], ["Be", 0.1971, 0.3062, 0.3608], ["O", 0.2424, 0.1008, 0.8407], ["O", 0.2242, 0.0007, 0.6131], ["Al", 0.8912, 0.8077, 0.7504], ["Be", 0.8983, 0.0916, 0.6693], ["O", 0.1868, 0.435, 0.421], ["Be", 0.5317, 0.9174, 0.7309], ["Al", 0.8511, 0.5543, 0.1591], ["Be", 0.1925, 0.6941, 0.6719], ["Be", 0.8356, 0.2995, 0.3281], ["Be", 0.8938, 0.8003, 0.5371], ["O", 0.6419, 0.9942, 0.7387], ["O", 0.0992, 0.0673, 0.1964], ["O", 0.9012, 0.3194, 0.4655], ["O", 0.0854, 0.2675, 0.8891], ["Be", 0.2407, 0.2365, 0.8862], ["Al", 0.4262, 0.3637, 0.2896], ["O", 0.7863, 0.0814, 0.9105], ["O", 0.0852, 0.3267, 0.6286], ["O", 0.3683, 0.7561, 0.9463], ["O", 0.0284, 0.0568, 0.9572], ["Be", 0.006, 0.5641, 0.7116], ["O", 0.3148, 0.0162, 0.2818], ["O", 0.3966, 0.9316, 0.7144], ["O", 0.9167, 0.2208, 0.7577], ["Al", 0.9352, 0.333, 0.1305], ["Be", 0.7764, 0.9218, 0.1765], ["O", 0.5455, 0.4321, 0.5857], ["O", 0.1115, 0.6786, 0.4005], ["O", 0.228, 0.757, 0.7852], ["O", 0.8911, 0.9688, 0.1298], ["Be", 0.864, 0.4203, 0.5587], ["O", 0.6625, 0.9583, 0.5074], ["Be", 0.3183, 0.8997, 0.591], ["Al", 0.1754, 0.9638, 0.2794], ["Be", 0.0469, 0.1825, 0.2575], ["O", 0.6077, 0.813, 0.3478], ["Be", 0.3191, 0.4804, 0.072], ["Be", 0.7658, 0.2468, 0.5128], ["O", 0.8382, 0.4082, 0.2295], ["O", 0.3235, 0.2371, 0.0203], ["Al", 0.6519, 0.6992, 0.7932], ["O", 0.8465, 0.6407, 0.0198], ["O", 0.4086, 0.2693, 0.4195], ["O", 0.3951, 0.5909, 0.7442], ["O", 0.7163, 0.1348, 0.1498], ["O", 0.7303, 0.5783, 0.476], ["O", 0.61, 0.6703, 0.9459], ["O", 0.6968, 0.2965, 0.8063], ["O", 0.8605, 0.265, 0.0124], ["Be", 0.7852, 0.2525, 0.7145], ["O", 0.9226, 0.6442, 0.2675], ["Al", 0.4696, 0.6609, 0.0109], ["Al", 0.3833, 0.4619, 0.8331], ["Al", 0.3774, 0.725, 0.4731], ["Be", 0.7384, 0.9013, 0.4021], ["O", 0.9753, 0.4851, 0.0692], ["Al", 0.9761, 0.5881, 0.9303], ["O", 0.2787, 0.274, 0.2579], ["O", 0.2606, 0.3699, 0.8324], ["O", 0.9678, 0.6834, 0.802], ["Al", 0.9378, 0.1701, 0.9088], ["Be", 0.4314, 0.5818, 0.259], ["O", 0.5351, 0.7818, 0.7536], ["Al", 0.719, 0.1842, 0.0061], ["O", 0.0249, 0.4665, 0.8262], ["O", 0.8379, 0.807, 0.4166], ["O", 0.5691, 0.2264, 0.9844], ["Al", 0.2162, 0.2902, 0.119], ["O", 0.1314, 0.9141, 0.4179], ["O", 0.5163, 0.4916, 0.3346], ["O", 0.4021, 0.5226, 0.9782], ["Al", 0.7404, 0.7451, 0.9943], ["Be", 0.1522, 0.0234, 0.912], ["O", 0.4832, 0.238, 0.2009], ["O", 0.1127, 0.6459, 0.988], ["Al", 0.0423, 0.9633, 0.0887], ["O", 0.7638, 0.8061, 0.8538], ["O", 0.9078, 0.196, 0.2552], ["Be", 0.4559, 0.2286, 0.0653], ["O", 0.7545, 0.9936, 0.2968], ["O", 0.34, 0.6508, 0.3451], ["Be", 0.1102, 0.5367, 0.0847], ["Be", 0.7891, 0.607, 0.6166], ["Be", 0.0283, 0.3197, 0.7655], ["Al", 0.0234, 0.2392, 0.5127], ["Be", 0.7582, 0.9886, 0.814], ["O", 0.756, 0.3547, 0.6122], ["Be", 0.58, 0.2941, 0.8697], ["O", 0.4128, 0.8791, 0.4874], ["Al", 0.7988, 0.6616, 0.3621], ["O", 0.7169, 0.2404, 0.3852], ["O", 0.0197, 0.8321, 0.5833], ["O", 0.3565, 0.476, 0.199], ["O", 0.1606, 0.9045, 0.9827], ["O", 0.4761, 0.6307, 0.5328], ["Be", 0.6888, 0.0311, 0.6172], ["O", 0.1439, 0.5882, 0.2048], ["Be", 0.1408, 0.4004, 0.8983]]}, "run_times": ["r²SCAN and HSE06 on the channel's crystal in our DFT code (8 atoms): 8 s on 16 vCPUs (Intel Xeon).", "melt, quench and vibrations of the glass with PET-MAD, 6 runs (135 atoms): 2,128 to 3,064 s each on 4 vCPUs (AMD EPYC).", "r²SCAN relaxation of the glass in our DFT code, 6 runs (135 atoms): 170 to 282 s each on 16 vCPUs (AMD EPYC, Intel Xeon).", "levels of the glass in our DFT code, once with HSE06 and twice with dielectric-dependent PBE0, 6 runs (135 atoms): 142 to 281 s each on 16 vCPUs (AMD EPYC, Intel Xeon).", "melt and quench of the insulator on the channel with PET-MAD, 10 runs (306 atoms): 1,136 to 3,053 s each on 16 vCPUs (AMD EPYC, Intel Xeon).", "r²SCAN relaxation of the stack in our DFT code, 10 runs (402 atoms): 158 to 465 s each on 16 vCPUs (Intel Xeon)."]}